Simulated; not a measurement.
{"formula": "FeNb2O6", "space_group": "P4_2/mnm", "property": "refractive index and optical absorption", "method": {"name": "r²SCAN+U by independent particles, moved to HSE06's gap, without excitons, local fields, phonons or spin–orbit coupling", "program": "dft", "known_error": "We have no test on magnets, and in our tests on 54 other crystals with direct gaps over 1.2 eV, it missed the refractive index measured below the gap by 3% on average."}, "notes": ["Those differ slightly, which adds to the error of any difference between the runs, and can by itself fail a check.", "In a magnet one shift for all transitions is crude, and those within an ion's own shell, which colour many such crystals, are missing.", "The onsets share the error of HSE06's gap. In our tests on 44 magnetic insulators of 3d metals, HSE06 missed the measured gap, mostly an edge of absorption, by 0.7 eV on average, and was usually too wide.", "The remaining notes are on the crystal's structure and ground state.", "In our tests on oxides, the gap in r²SCAN with a U missed measured ones by 0.5 eV on average, and was about as often too wide as too narrow.", "r²SCAN+U can choose the wrong magnetic order, or give one to a crystal that really has none."], "caution": "Some of these results are doubtful; see the notes after them.", "structure": {"cell": {"a": 4.776, "c": 9.175}, "sites": [["Fe", "2a", 0, 0, 0], ["Nb", "4e", 0, 0, 0.3305], ["O", "4f", 0.311, 0.311, 0], ["O", "8j", 0.2934, 0.2934, 0.3209]], "relaxed_in": "r²SCAN+U (U = 2.5 eV on Fe)", "starting_structure": "a guess, made by putting other elements into another crystal's structure, and relaxing or resizing it with learned potentials"}, "values": {"refractive_index_at_long_wavelengths": 2.43, "electronic_permittivity": 5.92, "refractive_index_at_589_nm": 2.64, "refractive_index_at_589_nm_by_polarisation": {"across c": 2.58, "along c": 2.76}, "birefringence_at_long_wavelengths": 0.09, "birefringence_at_589_nm": 0.186, "abbe_number": null, "onset_of_direct_absorption_at_1_per_μm_eV": 2.31, "onset_above_band_gap_eV": 0.49, "onset_of_direct_absorption_at_10_per_μm_eV": 3.02, "direct_absorption_at_589_nm_per_μm": 0.34, "efficiency_of_an_ideal_solar_cell_0.5_μm_thick_by_direct_absorption_percent": 14.4}, "ground_state": {"method": "r²SCAN+U", "program": "dft", "energy_above_hull_meV_per_atom": 24, "magnetic_order": "antiferromagnetic"}, "notes_on_the_results": {"notes": ["Every transition is moved up by 0.44 eV, which makes the least direct gap 1.85 eV, as in HSE06. The band gap in HSE06 is 1.83 eV, and without phonons nothing is absorbed between the two.", "The transition across r²SCAN+U's least direct gap is forbidden or nearly so: its Kane energy 2|p|²/m is under 0.01 eV. The first transition at that point whose mean Kane energy is 1 eV or more lies 1.99 eV higher.", "Direct absorption that is under 1 per μm, but can still matter in a thick piece, begins at the least direct gap of 1.85 eV.", "Some polarisation reaches 1 per μm at 2.14 eV, and at 2.67 eV all of them do, a spread of 0.53 eV. By axis, it is first reached at 2.67 eV across c and 2.14 eV along c.", "Up to 9 eV, the mean ε₂, smoothed, has a peak of 8.3 at 4.8 eV.", "Light of 589 nm lies above the direct gap, so the index there is the real part of a complex one, which we haven't tested and which can change fast with the wavelength. The mean index rises by 0.1480 from 656 to 486 nm, for an Abbe number of 11.1, which doesn't count, since the crystal absorbs at or near those wavelengths.", "Sunlight (AM1.5G) offers 19.0 mA/cm² above the band gap of 1.83 eV, of which a film 500 nm thick on a mirror, with no reflection at its front, absorbs 10.4. With only the radiative loss of a perfect absorber with that gap, a film's efficiency would be 14.4%.", "The remaining notes are on the crystal's structure and ground state.", "The crystal lies 24 meV per atom above another structure of this formula, a measured one (COD 1008356) in space group Pbcn."]}, "run_times": {"this_property": ["HSE06 single point with band energies (36 atoms, 45 k-points, bands at 10 k-points, spin-polarised): 3.2 min on 32 vCPUs (AMD EPYC).", "PBEsol+U single point, 2 runs (36 atoms, 12 k-points, spin-polarised): 25 to 26 s each on 4 vCPUs (AMD EPYC).", "PBEsol+U search for the lowest filling of the orbitals (36 atoms, 12 k-points, spin-polarised, light settings): 2.6 min on 4 vCPUs (AMD EPYC).", "HSE06 single point with band energies (36 atoms, 45 k-points, bands at 10 k-points, spin-polarised): 13 min on 32 vCPUs (AMD EPYC).", "r²SCAN+U single point with independent-particle optics, 2 runs (36 atoms, 96 k-points, spin-polarised): 86 s (1 k-point for the optics, 105 empty bands) and 42 min (156 empty bands) on 16 vCPUs (AMD EPYC).", "Together these used 21 vCPU-hours."]}}